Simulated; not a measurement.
{"formula": "CrMn2B6", "space_group": "Immm", "property": "relaxed structure and formation energy", "method": {"name": "r²SCAN", "program": "dft", "known_error": "On alloys and other crystals with few anions or none in our tests, it missed measured formation enthalpies by 0.05 eV per atom and volumes by 1.5% on average. Its competing phases and elements may have used any of our builds. Put on one zero, their energies agreed within 0.13 meV per atom in nine of ten, but about one magnetic run in fifty ended in another state."}, "notes": ["A learned potential took the relaxation's first steps, and DFT finished it. No distortion of lower symmetry was looked for, except any that an order of spins or orbitals brings, so the crystal may be unstable against one.", "The hull is built from a list of measured and predicted phases of these elements, in the same method. Most of those were relaxed by a learned potential and then loosely by DFT, which in a few left the potential's cell as it was.", "In our tests the cohesive energies of 22 transition metals missed by 0.4 eV per atom on average, and a compound carries its elements' errors in proportion.", "The states at the Fermi level are averaged over about 0.1 eV.", "A label such as B1 counts that element's sites, in the structure's order.", "Our list of phases has no other structure of this formula, so none was compared.", "r²SCAN puts the magnetic metals Cr, Fe and Co too low in energy beside many of their compounds, so one that has been made can seem unstable, most of all where that element is among its competing phases. In our tests, the formation energies of CoSb, Co₂P, Zr₂Co, HfCo₂, FeGe, FeSi and Cr₃Si lay about 0.1 to 0.2 eV per atom above measured ones, but those of Pt's alloys with Cr or Fe (CrPt₃, FePt, FePt₃ and Fe₃Pt) lay about as far below."], "structure": {"cell": {"a": 2.766, "b": 4.92, "c": 9.7}, "sites": [["Cr", "2a", 0, 0, 0], ["Mn", "4j", 0.5, 0, 0.369], ["B", "4h", 0, 0.1792, 0.5], ["B", "8l", 0, 0.3195, 0.3222]], "relaxed_in": "r²SCAN", "before_relaxation": {"source": "a calculated one from the Alexandria database", "space_group": "Immm", "cell": {"a": 2.789, "b": 4.941, "c": 9.734}, "sites": [["Cr", "2a", 0, 0, 0], ["Mn", "4j", 0.5, 0, 0.3689], ["B", "4h", 0, 0.1793, 0.5], ["B", "8l", 0, 0.3198, 0.3222]]}}, "values": {"formation_energy_eV_per_atom": -0.228, "energy_above_hull_meV_per_atom": 131, "cohesive_energy_eV_per_atom": 5.46, "band_gap_eV": 0.0, "states_at_fermi_level_per_eV_per_atom": 0.11, "unenhanced_sommerfeld_coefficient_mJ_per_K2_per_mol_of_atoms": 0.25, "density_g_per_cm3": 5.7, "volume_Å3_per_atom": 7.33, "magnetic_order": "none", "dimensions_of_bonding": 3, "is_polar": false, "nearest_neighbours_Å": {"B–B": 1.76, "Mn–B": 2.06, "Cr–B": 2.1}, "neighbours": {"Cr": "12 B (4 at 2.10 and 8 at 2.38 Å), 2 Cr at 2.77 Å and 4 Mn at 2.77 Å", "Mn": "10 B (2 at 2.06, 4 at 2.08 and 4 at 2.14 Å), 3 Mn (1 at 2.54 and 2 at 2.77 Å) and 2 Cr at 2.77 Å", "B1": "3 B (1 at 1.76 and 2 at 1.86 Å), 4 Mn at 2.08 Å and 2 Cr at 2.10 Å", "B2": "4 B (1 at 1.78, 1 at 1.86 and 2 at 2.08 Å), 3 Mn (1 at 2.06 and 2 at 2.14 Å) and 2 Cr at 2.38 Å"}, "lowest_mixture_of_other_formulas": [{"formula": "CrB4", "space_group": "Pnnm", "share_of_atoms": 0.556, "formation_energy_eV_per_atom": -0.271, "structure_is_from": "the Materials Project"}, {"formula": "MnB", "space_group": "Pnma", "share_of_atoms": 0.444, "formation_energy_eV_per_atom": -0.468, "structure_is_from": "the Materials Project"}], "energy_above_that_mixture_meV_per_atom": 131}, "notes_on_the_results": {"notes": ["The formation energy is relative to antiferromagnetic bcc Cr, antiferromagnetic δ-Mn (lower in r²SCAN than its usual form) and α-rhombohedral B.", "No lower state came from starting with parallel or opposed spins. The first, coarse run had moments, which died in the relaxation.", "It has no gap, as the valence and conduction bands overlap, by at least 0.64 eV."]}, "run_times": {"relaxation_and_ground_state": ["The learned potential PET-OMat, first guess at the structure, which DFT may not use (9 atoms): 7 s on 4 vCPUs (Intel Xeon).", "r²SCAN single point, 15 runs (9 atoms): from 5 s (540 k-points, light settings) to 21 s (540 k-points, spin-polarised, light settings) on 4 vCPUs, summing to 2.4 min.", "r²SCAN single point, 14 runs (spin-polarised, light settings): from 7 s (18 atoms, 270 k-points) to 43 s (36 atoms, 160 k-points) on 16 vCPUs, summing to 3.5 min.", "r²SCAN relaxation, 5 runs: from 10 s (9 atoms, 1,296 k-points, 4 steps) to 15 s (18 atoms, 252 k-points, spin-polarised, 9 steps) on 16 vCPUs, summing to 65 s.", "r²SCAN single point with band energies, 2 runs (9 atoms, 648 k-points): 6 s (bands at 485 k-points) and 11 s (bands at 1,740 k-points) on 16 vCPUs (AMD EPYC).", "r²SCAN single point with band energies, 2 runs (9 atoms, 648 k-points): 8 s (bands at 17 k-points) and 10 s (bands at 14 k-points) on 4 vCPUs (Intel Xeon).", "Together these used 88 vCPU-minutes."]}}